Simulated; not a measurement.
{"formula": "Na3Cr3VSe8", "space_group": "R-3m", "property": "electric field gradients and quadrupole couplings", "method": {"name": "r²SCAN", "program": "dft", "known_error": "In our tests on 74 crystals, none a known magnet or with a U, 83 quadrupole couplings lay typically 10% from the measured ones, but small ones can be far off, and in four salts with nearly degenerate d orbitals Fe's Mössbauer splittings were mostly 1.6 to 3 times too large."}, "notes": ["The gradients are for atoms at rest. Vzz is the tensor's principal value of largest size. A coupling is the size of eQVzz/h, for the isotope's tabulated quadrupole moment Q (Stone, IAEA, INDC(NDS)-0833, 2021). A site's number counts its element's sites in the structure's order.", "The gradients are those of the magnetic state, whose order, uneven filling of the orbitals or slight distortion can give a site a gradient or an asymmetry that the structure's symmetry forbids. Where it makes a site's atoms differ, the largest is given. An NQR line leaves out the hyperfine field of that order, which would split it.", "The remaining notes are on the crystal's structure and ground state.", "Without a U, r²SCAN can turn an insulating sulfide or selenide with moments into a metal, as r²SCAN did GaV₄S₈ in our tests, though most such metals had no gap in HSE06 either.", "r²SCAN can give a metal moments that are too large, or that the real one lacks, and can choose the wrong order."], "caution": "Some of these results are doubtful; see the notes after them.", "structure": {"cell": {"a": 7.374, "c": 20.8}, "sites": [["Na", "9d", 0.5, 0, 0.5], ["Cr", "9e", 0.5, 0, 0], ["V", "3a", 0, 0, 0], ["Se", "6c", 0, 0, 0.2659], ["Se", "18h", 0.1668, 0.8332, 0.5992]], "relaxed_in": "r²SCAN", "starting_structure": "a calculated one from the Alexandria database"}, "values": {"sites": {"Na": {"Vzz_1e21_V_per_m2": -0.35, "asymmetry": 0.63, "Vzz_axis": "along c", "isotope": "23Na", "quadrupole_coupling_size_MHz": 0.887, "highest_NQR_line_MHz": 0.472}, "Cr": {"Vzz_1e21_V_per_m2": 0.29, "asymmetry": 0.48, "isotope": "53Cr", "quadrupole_coupling_size_MHz": 1.05, "highest_NQR_line_MHz": 0.545}, "V": {"Vzz_1e21_V_per_m2": 5.05, "asymmetry": 0.0, "isotope": "51V", "quadrupole_coupling_size_MHz": 6.35, "highest_NQR_line_MHz": 1.36}, "Se1": {"Vzz_1e21_V_per_m2": -3.42, "asymmetry": 0.0}, "Se2": {"Vzz_1e21_V_per_m2": -7.26, "asymmetry": 0.17}}}, "ground_state": {"method": "r²SCAN", "program": "dft", "energy_above_hull_meV_per_atom": 25, "magnetic_order": "ferromagnetic", "kind_of_order_is_decided_in_this_method": false}, "notes_on_the_results": {"notes": ["At Cr, V, Se1 and Se2, a coarser mesh of k-points may change the gradient by up to a quarter, or by 0.04 × 10²¹ V/m² where it is small.", "The remaining notes are on the crystal's structure and ground state.", "The magnetic order is undecided, since the lowest states are too close to rank with confidence.", "The V ions lie on a symmetry axis and, by a rough count from the net moment, may have their d level partly filled, and no run started from a Jahn–Teller distortion that alternates from ion to ion. So r²SCAN could have missed a gap that needs such a distortion, or an order of the orbitals or charges."]}, "run_times": {"this_property": ["r²SCAN single point with electric field gradients, 2 runs (15 atoms, spin-polarised): 68 s (320 k-points) and 73 s (675 k-points) on 16 vCPUs (Intel Xeon)."]}}